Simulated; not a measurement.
{"formula": "Cs2Li3Br5", "space_group": "C2/m", "property": "band gap", "method": {"name": "HSE06, without phonons or spin–orbit coupling, but for the values that name the coupling", "program": "dft"}, "notes": ["The change that spin–orbit coupling makes to the gap is from HSE06 made self-consistent with it."], "structure": {"cell": {"a": 15.657, "b": 4.296, "c": 9.98, "beta": 115.28}, "sites": [["Cs", "4i", 0.1875, 0, 0.7261], ["Li", "2a", 0, 0, 0], ["Li", "4i", 0.4514, 0, 0.7062], ["Br", "2d", 0, 0.5, 0.5], ["Br", "4i", 0.134, 0, 0.3028], ["Br", "4i", 0.4015, 0, 0.0607]], "relaxed_in": "r²SCAN+rVV10", "starting_structure": "a calculated one from the Materials Project"}, "values": {"band_gap_eV": 5.7, "gap_type": "direct", "valence_top_at": "Γ", "conduction_bottom_at": "Γ", "least_direct_gap_eV": 5.7, "band_gap_with_spin_orbit_eV": 5.57, "least_direct_gap_with_spin_orbit_eV": 5.57}, "ground_state": {"method": "r²SCAN+rVV10", "program": "dft", "energy_above_hull_meV_per_atom": 7, "band_gap_eV": 5.13, "magnetic_order": "none"}, "notes_on_the_results": {"on_the_method": {"known_error": "In our tests on ten ionic halides to which it gave 4 to 6 eV, HSE06 was 1.1 to 2.6 eV narrower than the measured band gap."}}, "run_times": {"this_property": ["HSE06 single point with band energies, 2 runs (10 atoms, bands at 3 k-points): 7 s (16 k-points) and 11 s (24 k-points) on 16 vCPUs (AMD EPYC).", "r²SCAN+SOC single point with band energies (10 atoms, 24 k-points, with a search for the band edges over many further k-points): 12 s on 16 vCPUs (Intel Xeon).", "HSE06+SOC single point (10 atoms, 16 k-points): 15 s on 16 vCPUs (AMD EPYC).", "r²SCAN single point, 2 runs (10 atoms): 9 s (36 k-points) and 9 s (120 k-points) on 4 vCPUs.", "r²SCAN single point with band energies (10 atoms, 36 k-points, bands at 85 k-points): 5 s on 16 vCPUs (AMD EPYC).", "r²SCAN single point with band energies (10 atoms, 36 k-points, bands at 5 k-points): 10 s on 4 vCPUs (Intel Xeon).", "Together these used 15 vCPU-minutes."]}}